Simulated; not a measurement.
{"material": "amorphous Si₆₆Mg₃₄ oxynitride with 21% N", "family": "silicate glasses and oxynitrides", "design": {"base": "Si", "second": "Mg", "second_percent": 34, "third": null, "third_percent": 0, "fourth": null, "fourth_percent": 0, "nitrogen": 21}, "nominal_atomic_percent": {"Mg": 13.59, "N": 12.61, "O": 47.43, "Si": 26.38}, "method": "One cell of this glass, which learned potentials quenched from the melt and DFT then relaxed. One cell's values scatter about the glass's. Springs kept the hot anions from pairing. So fast a quench leaves more disorder than a real glass has, and the composition may really crystallise or unmix. VASP then calculated the cells in r²SCAN+rVV10 at one k-point, without spin. A cell counts as relaxed if no force is over 0.15 eV/Å. A learned potential proposes how the ions follow a strain or a field, and directions in which it slides are pinned. That can leave one cell's modulus a fifth too high. The moduli are Voigt's averages, an upper bound. Neighbours are counted within 1.32 times the cation's usual distance to its three nearest anions, and their means are over the cations. The mean bond length averages each kind of bond's median. The formation energy is from the elements' crystals and molecules, whose runs had their own cutoff and k-meshes, with no correction. The electrons' responses are plain r²SCAN's. The spectrum is of independent electrons on a finer mesh, with the empty bands raised by HSE06's shift. Tauc's line is fitted where α is 30,000 to 200,000 per cm, and no gap is given where it ends well below the cells' lowest transitions. The index is at 633 nm, from ε∞ in a finite field, with that spectrum's dispersion.", "check_against_measurements": {"summary": "Against measurements on dense films and bulk glasses of oxides and oxynitrides, this method's mean error, and its root-mean-square error in a change, were: density 1% low and 5% (45 cases); Young's modulus 18% low and 21% (29 cases); index 1% high and 3% (34 cases); dielectric constant κ 3% low and 37% (76 cases); Tauc gap 13% low and 23% (31 cases, and 1 with no value). Over amorphous materials of all sorts, they were 1% high and 2% for 50 bond lengths, and 1% high and 13% for 53 coordination numbers. No formation energy or thermal conductivity was compared.", "properties": {"density": {"bar": "met", "least_change_taken_as_resolved": "12%"}, "Young's modulus": {"bar": "missed, with an error in a change of 21% (23% among films), against a bar of 11% and 64% for predicting no change", "least_change_taken_as_resolved": "26%"}, "refractive index": {"bar": "missed, with an error in a change of 4.1% among films, against a bar of 3.5% and 19% for predicting no change", "least_change_taken_as_resolved": "7%"}, "dielectric constant κ": {"bar": "missed, with an error in a change of 37% (45% among films), against a bar of 15% and 90% for predicting no change", "least_change_taken_as_resolved": "57%"}, "Tauc gap": {"bar": "missed, with an error in a change of 23%, against a bar of 9% and 39% for predicting no change", "least_change_taken_as_resolved": "26%"}, "mean bond length": {"bar": "missed, with an error in a change of 2.7% among films, against a bar of 2% and 22% for predicting no change", "least_change_taken_as_resolved": "4%"}, "mean coordination number": {"bar": "missed, with an error in a change of 13% (15% among films), against a bar of 10% and 69% for predicting no change", "least_change_taken_as_resolved": "17%"}}}, "atoms_in_the_cell": {"Mg": 13, "N": 12, "O": 45, "Si": 25}, "density_g_per_cm3": 2.765, "youngs_modulus_gpa": 97.495, "mean_coordination": 4.184, "mean_bond_length_angstrom": 1.799, "formation_energy_ev_per_atom": -2.516, "bulk_modulus_gpa": 66.207, "shear_modulus_gpa": 38.856, "failures": [], "structure_from_the_learned_potential": {"cubic_cell_side_angstrom": 10.487, "positions_angstrom": {"Mg": [[8.615, 4.065, 0.813], [9.865, 1.699, 5.985], [5.32, 7.005, 6.026], [5.411, 10.115, 7.382], [1.04, 3.54, 9.458], [3.671, 10.485, 2.263], [9.525, 8.344, 8.269], [7.517, 6.689, 1.049], [9.381, 0.789, 2.271], [9.178, 9.319, 4.658], [4.753, 8.588, 10.454], [4.367, 1.825, 5.423], [1.937, 0.704, 7.556]], "N": [[7.644, 10.389, 3.422], [1.442, 4.512, 5.791], [1.811, 9.135, 5.198], [0.142, 7.886, 9.982], [2.636, 5.494, 3.298], [2.107, 5.12, 8.689], [4.975, 3.988, 2.047], [3.145, 0.461, 4.112], [4.564, 8.434, 4.825], [5.287, 9.07, 2.054], [8.084, 6.806, 8.154], [1.233, 9.302, 7.993]], "O": [[6.388, 7.607, 10.19], [4.168, 5.627, 0.188], [7.764, 4.804, 3.552], [3.644, 10.442, 6.701], [5.888, 0.533, 5.65], [1.606, 2.986, 3.415], [7.235, 2.392, 4.531], [1.78, 1.659, 9.326], [9.954, 8.358, 6.249], [0.854, 1.316, 1.465], [3.273, 1.836, 1.58], [9.386, 5.861, 0.871], [5.506, 10.263, 9.448], [7.733, 6.785, 5.374], [1.756, 6.231, 0.78], [5.704, 8.136, 7.61], [5.574, 1.159, 2.061], [1.979, 9.851, 0.103], [4.699, 2.942, 6.946], [3.914, 3.845, 4.473], [5.175, 6.369, 3.332], [1.231, 1.272, 5.808], [1.6, 3.765, 0.812], [7.485, 10.31, 0.819], [8.747, 2.697, 2.313], [9.948, 5.879, 4.344], [8.119, 7.369, 2.836], [9.638, 3.317, 4.769], [0.057, 0.113, 3.744], [5.186, 2.82, 10.399], [1.74, 6.963, 6.712], [6.901, 4.921, 0.498], [6.426, 5.136, 6.554], [7.695, 1.396, 9.181], [3.955, 5.524, 6.735], [8.517, 0.366, 5.795], [9.973, 0.511, 10.029], [9.234, 4.948, 6.692], [2.988, 7.696, 9.626], [7.791, 9.303, 8.797], [0.534, 7.394, 2.347], [10.018, 2.0, 7.796], [5.479, 4.727, 8.841], [9.609, 3.138, 9.99], [3.147, 7.928, 2.43]], "Si": [[10.242, 4.722, 5.45], [1.066, 0.722, 10.408], [2.304, 5.504, 7.053], [4.332, 4.949, 3.191], [7.903, 5.903, 6.806], [8.382, 6.281, 3.939], [5.13, 4.396, 7.33], [2.029, 6.762, 2.399], [2.284, 4.168, 4.324], [6.528, 10.257, 2.178], [1.065, 8.435, 6.525], [4.809, 2.471, 1.442], [3.467, 9.637, 5.246], [6.899, 7.825, 8.671], [1.82, 2.622, 1.831], [7.083, 10.485, 9.724], [2.798, 6.022, 9.928], [1.56, 8.637, 9.487], [1.458, 0.232, 4.575], [0.103, 6.883, 0.798], [9.281, 1.802, 9.17], [8.301, 3.292, 3.733], [7.26, 0.757, 4.861], [4.649, 7.966, 3.22], [5.424, 4.491, 0.003]]}}, "structure_relaxed_by_dft": {"cubic_cell_side_angstrom": 10.461, "positions_angstrom": {"Mg": [[8.575, 4.068, 0.833], [9.883, 1.7, 5.97], [5.337, 6.966, 6.035], [5.431, 10.075, 7.378], [0.998, 3.53, 9.384], [3.671, 10.422, 2.264], [9.508, 8.357, 8.24], [7.467, 6.673, 1.094], [9.366, 0.831, 2.286], [9.179, 9.315, 4.628], [4.728, 8.55, 10.417], [4.41, 1.841, 5.355], [2.028, 0.666, 7.541]], "N": [[7.643, 10.375, 3.422], [1.446, 4.481, 5.771], [1.818, 9.113, 5.162], [0.115, 7.885, 9.978], [2.632, 5.485, 3.284], [2.082, 5.117, 8.658], [4.941, 3.956, 1.989], [3.181, 0.459, 4.12], [4.576, 8.368, 4.804], [5.308, 9.032, 2.041], [8.091, 6.789, 8.169], [1.218, 9.259, 7.957]], "O": [[6.38, 7.597, 10.198], [4.131, 5.625, 0.232], [7.717, 4.813, 3.563], [3.663, 10.324, 6.712], [5.883, 0.511, 5.645], [1.589, 2.974, 3.373], [7.179, 2.394, 4.528], [1.783, 1.664, 9.263], [9.921, 8.333, 6.207], [0.799, 1.328, 1.408], [3.241, 1.79, 1.565], [9.341, 5.86, 0.934], [5.485, 10.235, 9.448], [7.68, 6.757, 5.401], [1.721, 6.219, 0.79], [5.692, 8.092, 7.617], [5.549, 1.13, 2.069], [1.963, 9.837, 0.083], [4.682, 2.907, 6.928], [3.912, 3.809, 4.422], [5.183, 6.326, 3.252], [1.273, 1.273, 5.831], [1.626, 3.759, 0.758], [7.494, 10.322, 0.818], [8.704, 2.706, 2.318], [9.917, 5.869, 4.342], [8.082, 7.389, 2.87], [9.6, 3.309, 4.758], [0.08, 0.176, 3.749], [5.171, 2.775, 10.352], [1.758, 6.944, 6.655], [6.868, 4.913, 0.509], [6.432, 5.084, 6.591], [7.651, 1.414, 9.123], [3.956, 5.49, 6.707], [8.523, 0.383, 5.791], [9.943, 0.507, 9.885], [9.234, 4.941, 6.696], [2.963, 7.665, 9.607], [7.765, 9.29, 8.778], [0.532, 7.423, 2.362], [9.949, 2.172, 7.752], [5.4, 4.725, 8.854], [9.577, 3.12, 10.021], [3.163, 7.913, 2.397]], "Si": [[10.22, 4.706, 5.444], [1.044, 0.725, 10.33], [2.306, 5.489, 7.024], [4.317, 4.923, 3.146], [7.894, 5.875, 6.834], [8.346, 6.284, 3.963], [5.113, 4.361, 7.338], [2.021, 6.767, 2.401], [2.274, 4.146, 4.295], [6.534, 10.225, 2.176], [1.062, 8.406, 6.478], [4.781, 2.419, 1.417], [3.488, 9.578, 5.235], [6.895, 7.795, 8.678], [1.8, 2.61, 1.784], [7.066, 0.017, 9.702], [2.768, 5.991, 9.915], [1.539, 8.608, 9.458], [1.493, 0.253, 4.573], [0.079, 6.887, 0.82], [9.231, 1.842, 9.116], [8.252, 3.298, 3.738], [7.256, 0.758, 4.864], [4.672, 7.927, 3.196], [5.379, 4.463, 0.051]]}}, "run_times": ["melt and quench on the learned potential PET-MAD-S 1.6 (with VASP's single points, to correct its pressure), 6 runs (95 to 98 atoms): 4,738 to 7,248 s each on 4 vCPUs (AMD EPYC).", "r²SCAN+rVV10 relaxation in VASP, 6 runs (95 to 98 atoms): 238 to 445 s each on 16 vCPUs (AMD EPYC).", "r²SCAN response to a field in VASP, 4 runs (95 to 98 atoms): 429 to 1,018 s each on 16 vCPUs (AMD EPYC, Intel Xeon).", "r²SCAN+rVV10 force constants in VASP, 4 runs (95 to 98 atoms): 399 to 556 s each on 16 vCPUs (AMD EPYC, Intel Xeon).", "r²SCAN+rVV10 elastic constants in VASP, 6 runs (95 to 98 atoms): 574 to 1,070 s each on 16 vCPUs (AMD EPYC, Intel Xeon).", "HSE06 levels in VASP, 4 runs (95 to 98 atoms): 98 to 188 s each on 16 vCPUs (AMD EPYC).", "r²SCAN optical spectrum in VASP, 4 runs (95 to 98 atoms): 464 to 480 s each on 16 vCPUs (AMD EPYC)."]}